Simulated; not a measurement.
{"formula": "La2RuZn", "space_group": "P2_1/m", "property": "core-level binding energy in X-ray photoemission", "of": {"line": "Zn 2p3/2"}, "method": {"name": "HSE06 without the valence electrons' spin–orbit coupling, with a core electron lifted to the Fermi level on one atom in a supercell of 32 atoms, and the valence electrons relaxed (ΔSCF)", "program": "dft", "known_error": "In our tests without moments, this calculation in HSE06 put 15 measured lines of elements past Ti too low by 0.4 to 2.8 eV, so only differences between one element's crystals should be set against measurements."}, "notes": ["The energies are the calculation's own, with no measured line to set their scale. In the supercell, the DFT code's search for a lower state of the electrons was off. Satellites, vibrations and surfaces are left out."], "structure": {"cell": {"a": 6.233, "b": 4.042, "c": 8.605, "beta": 110.4}, "sites": [["La", "2e", 0.1842, 0.25, 0.4071], ["La", "2e", 0.7288, 0.25, 0.9524], ["Ru", "2e", 0.1105, 0.25, 0.7784], ["Zn", "2e", 0.6472, 0.25, 0.284]], "relaxed_in": "r²SCAN", "starting_structure": "a calculated one from the Open Quantum Materials Database"}, "values": {"binding_energy_from_the_fermi_level_eV": 1018.42, "counted_from": "the Fermi level"}, "ground_state": {"method": "r²SCAN", "program": "dft", "energy_above_hull_meV_per_atom": 68, "magnetic_order": "none"}, "notes_on_the_results": {"notes": ["The same calculation in plain r²SCAN gives 1023.73 eV. Part of that difference is the core's own, and alike in all of the element's crystals."]}, "run_times": {"this_property": ["HSE06 single point (8 atoms, 144 k-points): 91 s on 16 vCPUs (Intel Xeon).", "HSE06 ΔSCF core-level binding energy from a ground state and a spin-polarised core-hole run (32 atoms, 36 k-points): 84 min on 32 vCPUs (Intel Xeon).", "r²SCAN single point (8 atoms, 144 k-points): 19 s on 4 vCPUs (AMD EPYC).", "r²SCAN ΔSCF core-level binding energy from a ground state and a spin-polarised core-hole run (32 atoms, 36 k-points): 4.5 min on 16 vCPUs (AMD EPYC).", "Together these used 46 vCPU-hours."]}}